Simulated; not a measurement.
{"formula": "LaCuAg2", "space_group": "C2/c", "property": "relaxed structure and formation energy", "method": {"name": "r²SCAN", "program": "dft", "known_error": "On alloys and other crystals with few anions or none in our tests, it missed measured formation enthalpies by 0.05 eV per atom and volumes by 1.5% on average. Its competing phases and elements may have used any of our builds. Put on one zero, their energies agreed within 0.13 meV per atom in nine of ten, but about one magnetic run in fifty ended in another state."}, "notes": ["A learned potential took the relaxation's first steps, and DFT finished it. No distortion of lower symmetry was looked for, except any that an order of spins or orbitals brings, so the crystal may be unstable against one.", "The hull is built from a list of measured and predicted phases of these elements, in the same method. Most of those were relaxed by a learned potential and then loosely by DFT, which in a few left the potential's cell as it was.", "In our tests the cohesive energies of 22 transition metals missed by 0.4 eV per atom on average, and a compound carries its elements' errors in proportion.", "The states at the Fermi level are averaged over about 0.1 eV.", "The formation energy is relative to double hcp La, fcc Cu and fcc Ag.", "Our list of phases has no other structure of this formula, so none was compared."], "structure": {"cell": {"a": 5.447, "b": 13.267, "c": 5.349, "beta": 120.11}, "sites": [["La", "4e", 0, 0.114, 0.25], ["Cu", "4e", 0, 0.4977, 0.25], ["Ag", "8f", 0.1696, 0.3356, 0.086]], "relaxed_in": "r²SCAN", "before_relaxation": {"source": "a calculated one from the Alexandria database", "space_group": "C2/c", "cell": {"a": 5.471, "b": 13.423, "c": 5.404, "beta": 120.11}, "sites": [["La", "4e", 0, 0.1135, 0.25], ["Cu", "4e", 0, 0.4985, 0.25], ["Ag", "8f", 0.1696, 0.335, 0.0886]]}}, "values": {"formation_energy_eV_per_atom": -0.201, "energy_above_hull_meV_per_atom": 38, "cohesive_energy_eV_per_atom": 3.59, "band_gap_eV": 0.0, "states_at_fermi_level_per_eV_per_atom": 0.61, "unenhanced_sommerfeld_coefficient_mJ_per_K2_per_mol_of_atoms": 1.45, "density_g_per_cm3": 8.31, "volume_Å3_per_atom": 20.9, "magnetic_order": "none", "dimensions_of_bonding": 3, "is_polar": false, "nearest_neighbours_Å": {"Cu–Ag": 2.66, "La–Cu": 3.08}, "neighbours": {"La": "4 Cu (2 at 3.08 and 2 at 3.13 Å), 8 Ag at 3.14 to 3.33 Å and 2 La at 4.04 Å [2 more Ag at 4.01 Å]", "Cu": "4 Ag (2 at 2.66 and 2 at 2.70 Å), 2 Cu at 2.68 Å and 4 La (2 at 3.08 and 2 at 3.13 Å)", "Ag": "2 Cu at 2.66 and 2.70 Å, 4 Ag (1 at 2.75, 2 at 3.11 and 1 at 3.12 Å) and 4 La at 3.14 to 3.33 Å"}, "lowest_mixture_of_other_formulas": [{"formula": "LaAg2", "space_group": "Imma", "share_of_atoms": 0.509, "formation_energy_eV_per_atom": -0.3, "structure_is_from": "the Materials Project"}, {"formula": "LaCu5Ag", "space_group": "Pnma", "share_of_atoms": 0.35, "formation_energy_eV_per_atom": -0.145, "structure_is_by_analogy": true}, {"formula": "La14Ag51", "space_group": "P-6", "share_of_atoms": 0.141, "formation_energy_eV_per_atom": -0.253, "structure_is_from": "the Materials Project"}], "energy_above_that_mixture_meV_per_atom": 38}, "notes_on_the_results": {"notes": ["No lower state came from starting with parallel or opposed spins."]}, "run_times": {"relaxation_and_ground_state": ["The learned potential PET-MAD, first guess at the structure, which DFT may not use (8 atoms): 11 s on 4 vCPUs (Intel Xeon).", "r²SCAN single point, 7 runs (8 atoms): from 15 s (63 k-points, spin-polarised) to 41 s (192 k-points, spin-polarised, light settings) on 4 vCPUs (AMD EPYC), summing to 2.8 min.", "r²SCAN single point, 5 runs: from 10 s (8 atoms, 540 k-points) to 27 s (16 atoms, 128 k-points, spin-polarised, light settings) on 16 vCPUs (AMD EPYC), summing to 95 s.", "r²SCAN relaxation (8 atoms, 245 k-points, 5 steps): 12 s on 16 vCPUs (AMD EPYC).", "r²SCAN single point with band energies (8 atoms, 240 k-points, bands at 406 k-points): 18 s on 16 vCPUs (AMD EPYC).", "Together these used 45 vCPU-minutes."]}}